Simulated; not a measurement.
{"formula": "ScZrN2", "space_group": "P4/mmm", "property": "dilute substitutional solute", "of": {"solute": "Ni"}, "method": {"name": "r²SCAN supercell, relaxed in a fixed cell and corrected for its strain", "program": "dft", "known_error": "In pure non-magnetic metals, plain r²SCAN missed 22 measured heats of solution by 0.13 eV on average and up to 0.5, 32 changes of volume by 0.6 Å³ and up to 3.8, with transition metals' the worst, and 18 bindings with a vacancy by 0.07 eV and up to 0.2, and all three heats at saturation were 0.3 to 0.7 eV too high; no compound was checked."}, "notes": ["One atom of Ni took the place of one of Sc or Zr or N in a supercell of 68 atoms that repeats every 9.6 Å, and the atoms were relaxed in the fixed cell. Each of four unlike sites was calculated.", "An element's sites are numbered in the order in which the structure lists them."], "structure": {"cell": {"a": 3.213, "c": 4.532}, "sites": [["Sc", "1a", 0, 0, 0], ["Zr", "1d", 0.5, 0.5, 0.5], ["N", "1b", 0, 0, 0.5], ["N", "1c", 0.5, 0.5, 0]], "relaxed_in": "r²SCAN", "starting_structure": "a calculated one, made by putting other elements into a structure from the Materials Project or the Crystallography Open Database and relaxing it with the learned potential PET-OMat"}, "values": {"replaces": "Sc", "heat_of_solution_from_its_element_eV": 1.4, "chemical_potential_of_the_replaced_atom_for_that_heat_from_its_element_eV": -3.49, "heat_of_solution_at_saturation_eV": 1.4, "change_of_volume_Å3_per_solute_atom": -2.8, "solute_moment_μB": 1.5}, "ground_state": {"method": "r²SCAN", "program": "dft", "energy_above_hull_meV_per_atom": 0, "magnetic_order": "none"}, "notes_on_the_results": {"notes": ["Its heat of solution on Sc is 1.40 eV, counted from ferromagnetic fcc Ni (space group Fm-3m). That is for the growth of the host that favours the solute most, with a chemical potential, counted from the element at 0 K, of −3.49 eV for Sc, in equilibrium with N₂ gas at 1000 K and 1 bar and solid ZrN from our own calculations. The heat would be 1.63 eV on Zr, 2.20 eV on N1 and 2.38 eV on N2, in the growth that favours each. So those differences needn't be site preferences. The Ni prefers the site of Sc to that of Zr by 0.30 eV where the host is grown poorest in Sc, the site of Sc to that of Zr by 0.16 eV where it is poorest in Zr, and the site of N1 to that of Sc by 2.06 eV where it is poorest in N. None of the compounds of Ni that were calculated would form first in that growth, so the heat at saturation is the same. The higher the heat at saturation, the less dissolves.", "With the Ni on Sc, relaxing moves the nearest atoms: 6 N by 0.01 Å outwards. The Ni stays on the site, and as nearest neighbours has 6 N at 2.28 Å. By the cell's stress and the host's bulk modulus, each atom of Ni would shrink the crystal by 2.8 Å³, or 24% of a mean atom's volume. The Ni has a moment of 1.49 μB. A real solute's may fluctuate or be screened, which this calculation can't show, and its size and heat depend on it. The cell has a net moment of 1.92 μB, along the solute's.", "On Zr the Ni would change the volume by −4.0 Å³, has a moment of 1.52 μB, and has 6 N at 2.28 Å. On N1 it would change the volume by +10.8 Å³, has next to no moment, and has 2 Sc at 2.37 Å and 4 Zr at 2.37 Å. On N2 it would change the volume by +9.5 Å³, has next to no moment, and has 2 Zr at 2.38 Å and 4 Sc at 2.39 Å.", "No site between the atoms was calculated. Each cell was relaxed again after the Ni had been pushed 0.3 Å off its place, so that no symmetry could hold it. That gained no more than 0.02 eV. A lower form may still have been missed. Zero-point motion and the entropy of vibrations are left out."]}, "run_times": {"this_property": ["Choice of a supercell: 4 s on 16 vCPUs (AMD EPYC).", "r²SCAN single point, 6 runs: from 61 s (4 atoms, 3,570 k-points) to 14 min (68 atoms, 3×3×3 k-mesh, spin-polarised) on 4 vCPUs, summing to 29 min.", "r²SCAN single point (68 atoms, 3×3×3 k-mesh, spin-polarised): 79 s on 16 vCPUs (AMD EPYC).", "r²SCAN single point, 4 runs (68 atoms, 210 k-points): from 9 s to 17 s (spin-polarised) on one H100 GPU, summing to 51 s.", "r²SCAN relaxation in a fixed cell, 6 runs (68 atoms, 3×3×3 k-mesh): from 5 s (4 steps) to 7 s (spin-polarised, 6 steps) on one H100 GPU, summing to 34 s.", "r²SCAN relaxation in a fixed cell, 12 runs (68 atoms, 3×3×3 k-mesh): from 23 s (4 steps) to 4.4 min (spin-polarised, 8 steps) on 16 vCPUs, summing to 22 min.", "Together these used 8.1 vCPU-hours and 86 s of an H100.", "Its runs, timed or not, include those on the perfect crystal, but not any shared ones behind its elements' energies and its competing phases."]}}